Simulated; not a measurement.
{"formula": "CaAg2In3", "space_group": "Immm", "property": "relaxed structure and formation energy", "method": {"name": "r²SCAN", "program": "dft", "known_error": "On alloys and other crystals with few anions or none in our tests, it missed measured formation enthalpies by 0.05 eV per atom and volumes by 1.5% on average. Its competing phases and elements may have used any of our builds. Put on one zero, their energies agreed within 0.13 meV per atom in nine of ten, but about one magnetic run in fifty ended in another state."}, "notes": ["A learned potential took the relaxation's first steps, and DFT finished it. No distortion of lower symmetry was looked for, except any that an order of spins or orbitals brings, so the crystal may be unstable against one.", "The hull is built from a list of measured and predicted phases of these elements, in the same method. Most of those were relaxed by a learned potential and then loosely by DFT, which in a few left the potential's cell as it was.", "In our tests the cohesive energies of 22 transition metals missed by 0.4 eV per atom on average, and a compound carries its elements' errors in proportion.", "The states at the Fermi level are averaged over about 0.1 eV.", "A label such as Ag1 counts that element's sites, in the structure's order.", "The formation energy is relative to fcc Ca, fcc Ag and tetragonal In.", "Our list of phases has no other structure of this formula, so none was compared."], "values": {"formation_energy_eV_per_atom": -0.276, "energy_above_hull_meV_per_atom": 53, "cohesive_energy_eV_per_atom": 2.78, "band_gap_eV": 0.0, "states_at_fermi_level_per_eV_per_atom": 0.4, "unenhanced_sommerfeld_coefficient_mJ_per_K2_per_mol_of_atoms": 0.94, "density_g_per_cm3": 7.03, "volume_Å3_per_atom": 23.64, "magnetic_order": "none", "dimensions_of_bonding": 3, "is_polar": false, "nearest_neighbours_Å": {"Ag–Ag": 2.73, "Ag–In": 2.76, "Ca–Ag": 3.23}, "neighbours": {"Ca": "6 Ag (4 at 3.23 and 2 at 3.39 Å), 8 In (2 at 3.34, 2 at 3.44 and 4 at 3.50 Å) and 1 Ca at 3.66 Å", "Ag1": "1 Ag at 2.73 Å, 4 In (2 at 2.76 and 2 at 2.79 Å) and 4 Ca at 3.23 Å", "Ag2": "8 In (4 at 2.90, 2 at 3.14 and 2 at 3.19 Å) and 2 Ca at 3.39 Å", "In1": "4 Ag (2 at 2.76 and 2 at 3.19 Å), 5 In (1 at 2.80 and 4 at 3.42 Å) and 2 Ca at 3.44 Å", "In2": "4 Ag (1 at 2.79, 2 at 2.90 and 1 at 3.14 Å), 5 In (2 at 3.25, 2 at 3.42 and 1 at 3.49 Å) and 3 Ca (1 at 3.34 and 2 at 3.50 Å)"}, "lowest_mixture_of_other_formulas": [{"formula": "CaIn2", "space_group": "P6_3/mmc", "share_of_atoms": 0.417, "formation_energy_eV_per_atom": -0.594, "structure_is_from": "the Materials Project"}, {"formula": "CaAg6In6", "space_group": "Immm", "share_of_atoms": 0.361, "formation_energy_eV_per_atom": -0.192, "structure_is_from": "Alexandria"}, {"formula": "Ag3In", "space_group": "Pmmn", "share_of_atoms": 0.222, "formation_energy_eV_per_atom": -0.054, "structure_is_by_analogy": true}], "energy_above_that_mixture_meV_per_atom": 53}, "structure": {"cell": {"a": 4.573, "b": 8.623, "c": 14.39}, "sites": [["Ca", "4i", 0, 0, 0.3729], ["Ag", "4g", 0, 0.3419, 0], ["Ag", "4j", 0.5, 0, 0.199], ["In", "4h", 0, 0.3374, 0.5], ["In", "8l", 0, 0.2026, 0.1751]], "relaxed_in": "r²SCAN", "before_relaxation": {"source": "a calculated one from the Alexandria database", "space_group": "Immm", "cell": {"a": 4.562, "b": 8.813, "c": 14.511}, "sites": [["Ca", "4i", 0, 0, 0.3724], ["Ag", "4g", 0, 0.3442, 0], ["Ag", "4j", 0.5, 0, 0.2015], ["In", "4h", 0, 0.3391, 0.5], ["In", "8l", 0, 0.2024, 0.174]]}}, "notes_on_the_results": {"notes": ["No lower state came from starting with parallel spins."]}, "run_times": {"relaxation_and_ground_state": ["The learned potential PET-MAD, first guess at the structure, which DFT may not use (12 atoms): 13 s on 4 vCPUs (Intel Xeon).", "r²SCAN single point, 4 runs (12 atoms): from 12 s (45 k-points, spin-polarised) to 23 s (120 k-points, spin-polarised, light settings) on 4 vCPUs (AMD EPYC), summing to 72 s.", "r²SCAN single point (12 atoms, 324 k-points): 11 s on 16 vCPUs (AMD EPYC).", "r²SCAN relaxation, 2 runs (12 atoms): 14 s (135 k-points, 6 steps) and 21 s (324 k-points, 5 steps) on 16 vCPUs (AMD EPYC).", "r²SCAN single point with band energies (12 atoms, 192 k-points, bands at 135 k-points): 20 s on 16 vCPUs (AMD EPYC).", "Together these used 23 vCPU-minutes."]}}